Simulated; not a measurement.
{"film": "amorphous In–Ga–Zn oxide (In:Ga:Zn = 10:1:1)", "defect": "one added H", "method": "Plane-wave PAW DFT in VASP 6.6.1, with the potentials In_d, Ga_d_GW, Zn, O and H, at 450 eV, in a periodic amorphous cell of about 72 metal atoms, made self-consistent at the one k-point (¼, ¼, ¼). Each run begins with a rough one in PBEsol, which in a charged cell gives a BRMIX warning, as it starts from neutral atoms. Every run is a single point at a structure that r²SCAN relaxed in our DFT code, in a cell that a learned potential had quenched. A defect's structure is a minimum from a search about one site. It needn't be the lowest there, nor its charge the stable one. The cell has one defect for about 100 O, and a uniform background cancels any charge. Its O are matched to the perfect film's by the least movement, which also names any vacant site, and a distance from the defect is from the nearest of that site and its H. r²SCAN and LAK are meta-GGAs, and HSE06 is a screened hybrid. A shift is a core electron's binding energy, as XPS sees it, less its element's mean in the perfect cell. An initial-state shift has no hole, and is that of the depth of r²SCAN's 1s level, for the metals too. A shift with the hole comes from the cost in total energy of taking an electron from one atom's O 1s, In 3d, Ga 2p or Zn 2p shell and out of the cell, while the valence electrons relax, without spin, and the atoms and the other core electrons are held. That cost less the 1s level's depth is set against its mean over eight O, or two atoms of that metal, drawn at random from the perfect cell, and the difference is added to the initial-state shift. A defect's cell is aligned with the perfect one on the levels of the half of the atoms that lie furthest from the defect. The atoms described are any hydroxyl's O, the nearest metal to any H on metal and, where electrons are trapped, the nearby metal or pair of metals whose spheres gain most s electrons in r²SCAN. Beside an H, those must also match the metals that hold the electrons in our DFT code. If that leaves no O or no metal, the most changed one is added, which is that within 4 Å whose 1s level the defect moves most, up or down. In, Ga and Zn count as bonded to O within 2.65, 2.35 and 2.5 Å, and to H within 2.45, 2.2 and 2.25, and H to O within 1.3.", "film's_making": "The film is modelled by 7 cubic, periodic and stoichiometric cells of 177 atoms, with no surface and no hydrogen of their own. A learned potential cooled each from a melt, at 30 K/ps from 1,900 to 700 K, at no pressure. Most compositions were cooled more slowly, but those like this one then tend to crystallise. 1 more of this film's cells was dropped for beginning to crystallise. r²SCAN relaxed the cells to zero pressure, though a cube keeps a shear stress of about 1 GPa, and aged them: it put a vacancy (neutral, and +2) or a proton at each O, or a hydride beside each metal atom, relaxed, undid that and relaxed again, and kept any form that was over 0.04 eV lower with no O–O or metal–metal bond. A wider search can still find lower ones. A sputtered or ALD film isn't made so, and its structure may differ.", "known_errors": "An initial-state shift can have the wrong sign beside a defect: in our first 450 or so defects, r²SCAN's hole added 0.4 to 1.0 eV at a hydroxyl, and took 0.3 to 1.0 eV from a metal with trapped electrons, 0.2 ± 0.1 from a hydride's metal and 0.1 ± 0.2 from an O beside a vacancy. Beside a charged defect that was alone, with no free carriers, the shifts would be roughly 0.2 eV higher for each positive charge and lower for each negative one, which can be 100% of them, and that isn't added. The few drawn atoms leave the zero of the shifts with a hole unsure by about 0.04 eV, or 8% of a shift of 0.5 eV. In five defects' cells, a cutoff of 600 eV or four k-points moved r²SCAN's shifts by at most 0.01 eV, or 2% of their mean size. Between gases, such shifts were within about 5% of those of PySCF with all electrons, though each metal had only two or three gases. No larger cell was tried, and no second code has repeated a film.", "lab_check": "Against hydroxyls' measured O 1s shifts in eight crystalline hydroxides and oxyhydroxides, r²SCAN's were 14% (0.16 eV) off on average, mostly too small, which passes our bar of 25%. LAK's and HSE06's were 12% off. In amorphous InGaZnO₄, ZnGa₂O₄ and ZnAl₂O₄, seven separations of O 1s from a metal's line, less the same in that metal's own oxide, were 92% (0.23 eV) off in r²SCAN, which misses that bar, though the sources themselves scatter by 0.1 to 0.3 eV. The shifts of metal–metal bonds in GaSe and InSe had the right sign and were 33% too small, but are too few for a test. No shift at a vacancy or a hydride was checked.", "series": "XPS shifts: added H atoms in amorphous In–Ga–Zn oxide (In:Ga:Zn = 10:1:1)", "cell": {"name": "cell 6, site 125", "atoms_with_no_defect": "In60 Ga6 Zn6 O105", "side_Å": 13.31, "film's_density_g/cm³": 6.57}, "charge": "−1", "hydrogen_is": "a hydroxyl", "atoms_within_4_Å_of_the_defect_or_described_below,_by_their_numbers_in_this_cell,_xyz_in_Å": "H 177: 0.00 0.00 0.00; O 100: -0.27 0.11 -0.95; O 125: -0.02 -0.12 1.79; In 6: -2.06 0.10 1.64; In 41: 2.53 -0.76 0.05; In 49: -1.81 -1.34 -1.70; O 95: 2.35 1.01 1.25; In 15: -1.29 2.22 -1.32; Zn 69: 0.69 0.28 -2.85; O 162: 1.52 -2.41 0.90; O 176: -2.66 -1.33 0.29; O 136: -2.11 2.13 0.96; O 171: 0.19 3.32 -0.31; In 22: 0.37 -2.07 2.65; In 52: 1.29 1.00 3.09; O 89: -2.79 0.90 -1.90; O 73: -0.37 -1.34 -3.33; In 48: 2.11 2.96 0.48; O 106: -0.19 1.94 -3.11; O 158: -1.26 -3.39 -1.11; Ga 61: 3.42 0.81 -1.95", "about_this_form": ["Its H is bonded as at charge +1, and metals nearby trap the two further electrons. Except in Ga-rich films with no In, such forms nearly always lie over their site's form at +1 in HSE06, even with the Fermi level at the conduction edge.", "The film doesn't go back once this defect is undone, so its changes include a lasting rearrangement."], "atoms": [{"line": "O 1s of atom 100", "is": "a hydroxyl's O", "neighbours_(and_how_many_O_each_metal_has)": "Zn at 2.14 Å (4 O), In at 2.24 Å (6 O), In at 2.38 Å (6 O); H at 0.988 Å", "from_the_defect_Å": 0.99, "in_the_perfect_film": "Zn at 2.05 Å (4 O), In at 2.07 Å (5 O), In at 2.22 Å (6 O), In at 2.40 Å (6 O)", "moved_from_there_Å": 0.26, "initial-state_shift_in_r²SCAN_eV": 0.59, "of_which_the_change_from_the_perfect_film_eV": 0.49, "shift_with_the_hole_eV": {"r²SCAN": 1.14, "LAK": 1.27, "HSE06": 1.1}}, {"line": "In 3d of atom 41", "is": "a metal with a share of the trapped electrons", "neighbours": "O at 2.12, 2.12 and 2.14 Å; nearest metal Ga at 2.69 Å", "from_the_defect_Å": 2.64, "in_the_perfect_film": "O at 2.07, 2.09, 2.11, 2.14 and 2.27 Å; nearest metal In at 3.26 Å", "moved_from_there_Å": 1.08, "s_electrons_gained_in_r²SCAN": 0.14, "initial-state_shift_in_r²SCAN_eV": 0.27, "of_which_the_change_from_the_perfect_film_eV": 0.18, "shift_with_the_hole_eV": {"r²SCAN": -0.25, "LAK": -0.29, "HSE06": -0.28}}, {"line": "Ga 2p of atom 61", "is": "a metal with a share of the trapped electrons", "neighbours": "O at 1.82, 1.85 and 1.88 Å; nearest metal In at 2.69 Å", "from_the_defect_Å": 4.02, "in_the_perfect_film": "O at 1.80, 1.82, 1.87 and 1.87 Å; nearest metal Zn at 3.03 Å", "moved_from_there_Å": 0.24, "s_electrons_gained_in_r²SCAN": 0.05, "initial-state_shift_in_r²SCAN_eV": 0.11, "of_which_the_change_from_the_perfect_film_eV": 0.39, "shift_with_the_hole_eV": {"r²SCAN": -0.36, "LAK": -0.44, "HSE06": -0.37}}], "other_atoms_within_4_Å": {"columns": "the atom (and its neighbours), its distance from the defect in Å, its initial-state shift in r²SCAN, and the change in that from the perfect film, in eV", "rows": ["O 125 (In3, was In4) 1.80 -0.20 -0.41", "In 6 (5 O) 2.64 -0.15 -0.11", "In 49 (6 O) 2.82 0.23 0.14", "O 95 (In4) 2.84 -0.25 -0.48", "In 15 (6 O) 2.89 -0.35 -0.10", "Zn 69 (4 O) 2.95 0.26 0.20", "O 162 (In3Zn) 2.99 0.35 -0.09", "O 176 (In4) 2.99 0.08 0.04", "O 136 (In3Ga) 3.15 0.21 -0.05", "O 171 (In4) 3.34 -0.03 -0.11", "In 22 (5 O) 3.38 -0.07 -0.05", "In 52 (6 O) 3.49 0.06 -0.14", "O 89 (In3Zn) 3.50 -0.44 0.02", "O 73 (In3Zn) 3.61 0.59 0.20", "In 48 (6 O) 3.67 -0.27 -0.20", "O 106 (In2Zn) 3.67 -0.78 -0.01", "O 158 (In4) 3.78 0.11 0.06"]}, "initial-state_shifts_in_r²SCAN_of_the_cell's_104_O_other_than_a_hydroxyl's": {"mean_change_from_the_perfect_film_of_the_10_within_4_Å_eV": -0.08, "greatest_eV": {"here": 1.0, "at_the_same_sites_in_the_perfect_film": 0.9}, "number_over_+0.8_eV": {"here": 1, "at_the_same_sites_in_the_perfect_film": 1}}, "rough_addition_to_the_shifts_beside_the_defect_if_it_were_alone,_with_no_background_or_free_carriers,_as_a_point_charge_in_the_film's_calculated_static_permittivity_eV": -0.18, "mean_seconds_for_one_hole_on_16_vCPUs,_with_the_last_two_starting_from_r²SCAN's_orbitals": {"the start in PBEsol": 321, "r²SCAN": 499, "LAK": 728, "HSE06": 3062}, "run_times": ["r²SCAN ground state, with core levels and field gradients, in VASP, 2 runs (177 to 178 atoms): 691 to 793 s each on 16 vCPUs (AMD EPYC).", "single points with a core hole in r²SCAN, then LAK, then HSE06, in VASP, 3 runs (178 atoms): 3,678 to 5,316 s each on 16 vCPUs (AMD EPYC).", "LAK ground state, with core levels and field gradients, in VASP (178 atoms): 994 s on 16 vCPUs (AMD EPYC).", "HSE06 ground state, with core levels and field gradients, in VASP (178 atoms): 3,134 s on 16 vCPUs (AMD EPYC)."]}